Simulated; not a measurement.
{"formula": "SrLa2SnO", "space_group": "P4/mmm", "property": "plasma frequency and Fermi velocity", "method": {"name": "r²SCAN+rVV10", "program": "The DFT code and BoltzTraP2 26.3.1", "known_error": "In our tests on 28 metals, its plasma frequencies missed the measured ones by 13% in the median and were mostly too high, most of all in the magnets Fe and FeSn, at 1.7 and 2.6 times the measured."}, "notes": ["BoltzTraP2 interpolated the bands from 150 irreducible k-points. The sums over the Fermi surface are at 300 K, without spin–orbit coupling. The plasma frequency is Drude's, unscreened. All electrons are taken to have one mean free path λ, which isn't calculated. Correlations that make electrons heavier are left out."], "structure": {"cell": {"a": 5.035, "c": 5.105}, "sites": [["Sr", "1a", 0, 0, 0], ["La", "2e", 0, 0.5, 0.5], ["Sn", "1c", 0.5, 0.5, 0], ["O", "1b", 0, 0, 0.5]], "relaxed_in": "r²SCAN+rVV10", "starting_structure": "a calculated one from the Alexandria database"}, "values": {"plasma_frequency_eV": 4.01, "rms_fermi_velocity_1e5_m_per_s": 4.85, "resistivity_times_mean_free_path_1e-16_ohm_m2": 15.3, "lowest_plasma_frequency_eV": 3.94, "highest_plasma_frequency_eV": 4.04, "resistivity_times_mean_free_path_along_best_axis_1e-16_ohm_m2": 15.2, "resistivity_times_mean_free_path_along_worst_axis_1e-16_ohm_m2": 15.5}, "ground_state": {"method": "r²SCAN+rVV10", "program": "dft", "energy_above_hull_meV_per_atom": 65, "magnetic_order": "none"}, "notes_on_the_results": {"notes": ["The plasma frequency is 4.04 eV in the ab plane and 3.94 along c, with a root mean square of 4.01. On their own k-mesh, these sums have 0.68 states per eV and atom at the Fermi level.", "The resistivity times λ is 15.2 × 10⁻¹⁶ Ω m² in the ab plane and 15.5 along c, with a harmonic mean of 15.3."]}, "run_times": {"this_property": ["r²SCAN+rVV10 single point with band energies, 2 runs (5 atoms, 320 k-points): 12 s (bands at 70 k-points) and 14 s (bands at 150 k-points) on 4 vCPUs (AMD EPYC).", "r²SCAN+rVV10 single point with band energies (5 atoms, 320 k-points, bands at 320 k-points): 11 s on 16 vCPUs (AMD EPYC).", "BoltzTraP2, band interpolation and Boltzmann transport, 2 runs (5 atoms, 5 bands): 4 s (70 irreducible k-points) and 4 s (150 irreducible k-points) on 4 vCPUs (AMD EPYC).", "Together these used 5.2 vCPU-minutes."]}}